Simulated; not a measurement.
{"formula": "BeSe", "space_group": "F-43m", "property": "the gap in a hybrid that is tuned to an exact condition in this crystal", "method": {"name": "an optimally tuned hybrid, starting from the crystal as relaxed in r²SCAN", "program": "Our DFT code; Quantum ESPRESSO 7.5 and the patched development version 8.0dev_s227 for the tuning; Wannier90 4.0.3", "run_in": "an optimally tuned hybrid with spin–orbit coupling", "in_general": "It is a PBE-based variant of Wing et al.'s hybrid (arXiv:2012.03278). Exact exchange has a share 1/ε∞ at long range. At short range it is tuned until removing an electron from a valence Wannier function costs its level's depth. Elements beyond Ni bring spin–orbit coupling. On 16 simple solids' measured cells, ours missed measured gaps by 0.13 eV on average, 0.4 at worst, allowing for omitted zero-point motion. Quantum ESPRESSO gives the energies, Wannier90 the function, pydefect the images' term and our DFT code the bands. Our own scripts find the share and the function's level and spread, and take spin–orbit coupling and off-mesh edges from a simpler hybrid.", "caveats": ["With r²SCAN's permittivity in place of a hybrid's, this version's gaps lay 0.1 eV under the published method's on average in 16 solids, and 0.3 eV under at most."]}, "notes": ["The crystal as relaxed in r²SCAN was calculated, with no atom moved, in a hybrid based on PBE whose share of exact exchange changes smoothly with the distance between electrons, from one value to another, and is half-way at 1.3 Å. That distance, set by a range parameter of 0.2 per bohr, is held fixed. Quantum ESPRESSO and Wannier90 tuned the share, and our DFT code gave the bands.", "The share at short range was tuned on a Wannier function of the topmost isolated valence bands (3 per formula unit), the one whose mean level was highest in a first trial. Its centre is at Se, and its spread is 2.22 Å²."], "values": {"band_gap_by_the_optimally_tuned_hybrid_in_eV": 4.02, "excess_of_the_least_direct_gap_over_the_band_gap_by_the_optimally_tuned_hybrid_in_eV": 1.98, "tuned_share_of_exact_exchange_at_short_range_in_%": 37.3, "spread_of_the_Wannier_function_that_it's_tuned_on_in_Å²": 2.22}, "structure": {"cell": {"a": 5.163}, "sites": [["Be", "4a", 0, 0, 0], ["Se", "4c", 0.25, 0.25, 0.25]], "relaxed_in": "r²SCAN", "starting_structure": "a calculated one from the Materials Project"}, "notes_on_the_results": {"notes": ["At long range the share is 18.0%, the inverse of the electronic permittivity, which by perturbation theory in r²SCAN is 5.57.", "In exact theory, taking an electron out of the highest filled level costs just that level's depth. A solid's bands are too spread out to show whether a hybrid obeys this, so it is asked of the function. In a cell of 40 atoms, with 0.42 eV added for the hole's periodic images, taking the electron out cost 0.20 eV more than the depth at a share of 27%, and 0.03 eV more than the depth at a share of 36%. A straight line through those gives the tuned share, 37.3%. An error of a tenth in the images' term would move that by 2.2 points.", "Band gap in the tuned hybrid, with spin–orbit coupling: 4.02 eV, indirect, from Γ to X. The least direct gap is 6.01 eV, at Γ. Without the coupling the band gap is 4.18 eV."]}, "run_times": {"this_calculation": ["Our DFT code, r²SCAN DFPT permittivity and Born charges with their ground state (2 atoms, 7×7×7 k-mesh, 8×8×8 k-mesh for the field's response in a reduced basis): 12 s on 4 vCPUs (AMD EPYC).", "pydefect, image-charge correction: 2 s on 4 vCPUs (AMD EPYC).", "Our DFT code, PBE-based global hybrid single point with band energies (2 atoms, 5×5×5 k-mesh, bands at 2 k-points): 3 s on 16 vCPUs (AMD EPYC).", "Our DFT code, range-separated hybrid single point (2 atoms, 5×5×5 k-mesh): 3 s on 16 vCPUs (AMD EPYC).", "Our DFT code, r²SCAN+SOC single point with band energies (2 atoms, 6×6×6 k-mesh, with a search for the band edges over many further k-points): 8 s on 4 vCPUs (AMD EPYC).", "Our DFT code, PBE-based global hybrid+SOC single point with band energies (2 atoms, 5×5×5 k-mesh, bands at 1 k-point): 9 s on 16 vCPUs (Intel Xeon)."]}}